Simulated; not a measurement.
{"material": "amorphous SiO₂/largely crystalline HfO₂ with an oxide layer of 50% C and 50% Sr", "family": "dipole layers between amorphous silica and largely crystalline hafnia", "design": {"dopant": "C", "codopant": "Sr", "share": 50}, "added_cations_1e14_per_cm2": {"C": 3.63, "Sr": 3.63}, "method": "Learned potentials made this structure. NEP89 quenched the two films, and PET-MAD relaxed them, and then, with every mass set to 25 u, melted the middle of the stack at 5000 K, held it at 3200 K for 4.5 ps, cooled it to 1400 K in 9 ps and then to 100 K, and relaxed it. r²SCAN at 500 eV (PAW, Γ point, dipole correction) then relaxed it for up to 12 steps, towards 0.12 eV/Å. Atoms tagged 0 stayed where the potentials put them, and those tagged 2 moved as one body. The undoped stacks' and crystalline oxides' values were calculated beforehand in the DFT code, with the same PAW files. A threshold shift is the vacuum step of a blank, which is the same stack with a layer of HfO₂, less this stack's. In trials with C alone, no chain of bonds joined the silica to the hafnia in 12 of 16 cells. The shift of such a cell is that of two separate faces with the oxide between them, and not of a bonded gate stack. About half of the carbon was free CO₂.", "check_against_measurements": "This method missed its check: for six elements, differences between mean shifts were 0.32 V off, where 0.25 was allowed and predicting no change gives 0.44. That supports a large change's direction, and not its size. The other quantities are unchecked. No measured shift was compared for C. Measured with Sr alone, in other stacks: the most negative of five caps of unknown dose (Kirsch et al., Applied Physics Letters, 2008), whose shifts were 0.25 to 0.6 V in size (Sivasubramani et al., VLSI Symposium 2007).", "limits": "There is no silicon channel, gate metal or fixed charge, and the layer was put at the interface by hand. The potentials have no explicit long-range electrostatics. PET-MAD's energies favour large dipoles more than r²SCAN's do, so it probably exaggerates differences between layers. The slab's free faces can set its gap. The melt's height is fixed by an assumed volume for each oxide, which the added thickness mostly repeats.", "note": "This is one small glass. Its step scatters from glass to glass by 0.6 to 1.2 V, depending on the layer, so only the mean of many is a prediction. A state's shares are as the DFT code divides it among the atoms, and another division would give other shares.", "zero_of_the_shifts": "The blank only adds HfO₂ to HfO₂, which should shift nothing, yet its vacuum step lies 0.26 ± 0.05 V from that of the stack with no layer, for an unknown cause. So the zero of these shifts is unsure by about that much, and those from the blank were mostly more negative than the measured ones.", "threshold_shift_of_all_cells_V": {"mean": -0.908, "standard_error": 0.102, "cells": 125, "mean_from_the_stack_with_no_layer": -0.639}, "r2SCAN": {"vacuum_step_hafnia_less_silica_eV": -1.832, "slab_gap_eV": 3.317, "highest_filled_state_shares": {"O": 0.95, "Si": 0.0, "Hf": 0.01, "Sr": 0.02, "C": 0.02}, "lowest_empty_state_shares": {"O": 0.39, "Si": 0.0, "Hf": 0.61, "Sr": 0.0, "C": 0.0}, "threshold_shift_V": -0.009, "largest_force_left_eV_per_angstrom": 0.103, "dopants": {"C": {"effective_coordination_number": 2.9, "oxygen_bond_angstrom": 1.285, "share_of_its_oxygens_on_Si": 0.0, "share_of_its_oxygens_on_Hf": 0.5}, "Sr": {"effective_coordination_number": 5.69, "oxygen_bond_angstrom": 2.546, "share_of_its_oxygens_on_Si": 0.26, "share_of_its_oxygens_on_Hf": 0.42}}, "Si_O_Si_bridges": 47, "oxygens_on_one_Si": 2, "O_O_bonds": 0}, "structure_from_the_learned_potentials": {"cell_angstrom": [10.5, 10.5, 30.0], "elements": "O Si O Si O O Si Si O Si O Si O O O O Si O O O O Si Si O O O Si O O O O O Si O O O O Si O O O O Si O O Si Si Si O O O Si O O Si O O O O O O Si Si O O O O O Si Si Si Si O Hf O O Hf O O O Hf Hf O O O Hf O Hf O Hf O O Hf O O O O Hf O O O O O Hf Hf O O Hf Hf O O Hf Hf O Hf O O Hf O O O O O O O O Hf O Hf O Hf O O O O O O Hf O O O Hf Hf Hf O Sr Sr O O C O O C O O O Sr C O O O C Sr O", "tags": "00111000011111000101011110011001010101110110101111110011011000000000001111222222211212111121222212111111212122222222212111122221112212121111211111111111111111111111", "positions_angstrom": [[10.264, 2.8, 5.507], [2.263, 7.018, 7.051], [4.166, 5.788, 12.768], [7.448, 0.582, 12.109], [4.213, 7.269, 10.63], [3.798, 2.827, 8.296], [10.419, 5.594, 7.546], [8.931, 3.667, 6.015], [3.517, 6.931, 6.048], [4.905, 7.04, 12.065], [5.337, 1.753, 10.002], [3.963, 2.618, 9.924], [7.994, 4.604, 11.814], [4.827, 9.815, 10.737], [2.628, 7.058, 8.632], [5.298, 7.05, 7.872], [6.586, 6.3, 8.464], [8.93, 0.332, 12.752], [7.691, 7.498, 8.529], [8.811, 6.725, 10.715], [1.378, 5.684, 6.868], [10.028, 1.445, 13.335], [4.722, 9.907, 12.352], [8.997, 2.696, 10.018], [0.945, 0.087, 11.068], [4.754, 1.205, 6.355], [3.985, 2.627, 6.692], [7.293, 0.037, 10.568], [1.157, 1.329, 13.118], [5.816, 10.239, 8.325], [1.142, 0.468, 6.137], [4.596, 8.386, 12.972], [9.658, 3.0, 8.577], [3.342, 0.188, 12.648], [2.437, 2.69, 6.143], [2.353, 3.861, 12.968], [10.167, 6.987, 8.323], [7.471, 5.954, 11.17], [4.075, 3.975, 10.792], [6.126, 0.033, 12.917], [7.506, 3.908, 5.229], [1.639, 8.235, 10.618], [5.842, 0.222, 9.853], [3.308, 9.922, 7.447], [9.754, 2.857, 12.536], [5.055, 7.336, 6.285], [0.707, 9.419, 10.018], [9.078, 7.58, 9.37], [6.512, 5.614, 9.908], [7.296, 2.188, 12.007], [9.647, 8.981, 9.904], [3.129, 4.728, 11.941], [1.452, 8.335, 6.543], [1.031, 9.946, 8.543], [2.649, 7.042, 10.221], [2.741, 1.806, 10.65], [5.306, 8.948, 6.061], [2.181, 5.713, 11.0], [6.516, 6.862, 12.113], [5.923, 6.235, 5.419], [10.247, 4.506, 8.729], [1.723, 9.815, 7.122], [6.281, 4.722, 5.99], [6.855, 5.044, 7.48], [4.933, 3.802, 6.062], [8.547, 2.899, 7.398], [9.44, 5.187, 6.325], [0.447, 2.175, 7.992], [0.943, 2.064, 6.422], [4.836, 10.209, 7.019], [2.097, 0.917, 11.859], [8.525, 3.121, 11.535], [2.372, 4.922, 19.235], [0.644, 9.134, 19.422], [0.618, 6.366, 24.707], [0.613, 8.807, 24.769], [9.368, 2.419, 24.346], [2.364, 6.415, 22.749], [4.114, 6.364, 24.706], [2.365, 1.167, 22.765], [2.364, 7.661, 24.338], [4.314, 4.094, 19.323], [9.287, 4.966, 15.683], [9.365, 9.14, 22.956], [5.758, 0.051, 19.067], [5.867, 2.419, 24.346], [4.127, 10.446, 21.098], [5.719, 1.289, 20.574], [5.176, 5.218, 16.145], [2.326, 6.485, 20.635], [5.862, 6.419, 22.748], [0.82, 2.425, 20.48], [0.617, 5.002, 23.231], [2.365, 3.885, 22.949], [7.616, 8.807, 24.771], [0.616, 3.564, 24.765], [9.384, 8.055, 19.019], [9.365, 7.663, 24.339], [2.98, 4.964, 15.917], [4.091, 7.771, 20.787], [7.644, 5.3, 20.975], [7.621, 7.904, 20.827], [0.551, 3.133, 17.502], [9.385, 6.679, 20.632], [4.115, 10.254, 23.247], [0.601, 10.456, 21.133], [9.368, 6.415, 22.752], [0.498, 3.976, 19.193], [7.617, 10.255, 23.249], [5.867, 3.89, 22.952], [7.617, 1.122, 24.724], [2.366, 2.417, 24.347], [0.615, 10.254, 23.248], [9.369, 3.885, 22.947], [7.619, 5.001, 23.228], [0.619, 1.12, 24.723], [4.114, 8.806, 24.767], [9.496, 1.325, 20.653], [4.117, 1.12, 24.722], [7.831, 5.744, 17.202], [4.158, 5.252, 21.098], [9.52, 5.379, 19.048], [3.881, 2.42, 20.369], [5.867, 9.144, 22.959], [7.619, 3.564, 24.762], [5.866, 1.171, 22.765], [5.865, 7.662, 24.338], [2.285, 7.839, 19.129], [7.546, 9.282, 19.262], [9.471, 0.077, 19.116], [4.115, 5.001, 23.23], [2.364, 9.14, 22.956], [8.061, 3.597, 17.025], [9.366, 1.166, 22.766], [0.6, 7.766, 20.934], [7.614, 6.367, 24.702], [2.358, 10.431, 19.183], [2.368, 1.163, 20.7], [0.581, 5.258, 21.123], [7.599, 0.307, 20.965], [4.115, 3.562, 24.763], [7.611, 4.409, 19.005], [4.026, 9.089, 19.218], [5.874, 6.756, 20.623], [3.186, 8.94, 17.069], [9.646, 7.417, 16.531], [4.219, 7.281, 15.315], [6.215, 2.973, 19.591], [1.758, 7.867, 15.742], [7.112, 8.872, 16.135], [8.947, 2.891, 19.592], [5.862, 8.097, 19.006], [8.405, 4.779, 16.556], [5.872, 8.928, 16.144], [7.809, 9.43, 17.196], [9.913, 1.656, 14.891], [1.092, 3.626, 14.996], [1.976, 8.667, 16.698], [0.913, 9.179, 17.291], [7.837, 8.331, 15.26], [5.806, 5.45, 19.072], [4.1, 4.644, 16.43], [9.274, 1.453, 17.051], [4.118, 3.69, 17.369]]}, "structure_after_r2SCAN": {"cell_angstrom": [10.5, 10.5, 30.0], "elements": "O Si O Si O O Si Si O Si O Si O O O O Si O O O O Si Si O O O Si O O O O O Si O O O O Si O O O O Si O O Si Si Si O O O Si O O Si O O O O O O Si Si O O O O O Si Si Si Si O Hf O O Hf O O O Hf Hf O O O Hf O Hf O Hf O O Hf O O O O Hf O O O O O Hf Hf O O Hf Hf O O Hf Hf O Hf O O Hf O O O O O O O O Hf O Hf O Hf O O O O O O Hf O O O Hf Hf Hf O Sr Sr O O C O O C O O O Sr C O O O C Sr O", "tags": "00111000011111000101011110011001010101110110101111110011011000000000001111222222211212111121222212111111212122222222212111122221112212121111211111111111111111111111", "positions_angstrom": [[10.264, 2.8, 5.507], [2.263, 7.018, 7.051], [4.139, 5.776, 12.776], [7.461, 0.554, 12.095], [4.206, 7.246, 10.634], [3.798, 2.827, 8.296], [10.419, 5.594, 7.546], [8.931, 3.667, 6.015], [3.517, 6.931, 6.048], [4.896, 7.015, 12.066], [5.328, 1.736, 10.02], [3.96, 2.609, 9.922], [8.011, 4.583, 11.812], [4.844, 9.777, 10.734], [2.628, 7.058, 8.632], [5.298, 7.05, 7.872], [6.586, 6.3, 8.464], [8.944, 0.287, 12.725], [7.691, 7.498, 8.529], [8.796, 6.727, 10.716], [1.378, 5.684, 6.868], [10.034, 1.4, 13.322], [4.738, 9.878, 12.348], [8.996, 2.682, 10.014], [0.964, 0.067, 11.068], [4.754, 1.205, 6.355], [3.985, 2.627, 6.692], [7.297, 0.026, 10.552], [1.167, 1.292, 13.123], [5.816, 10.239, 8.325], [1.142, 0.468, 6.137], [4.593, 8.361, 12.973], [9.658, 3.0, 8.577], [3.368, 0.176, 12.639], [2.437, 2.69, 6.143], [2.346, 3.841, 12.981], [10.167, 6.987, 8.323], [7.472, 5.932, 11.173], [4.068, 3.963, 10.796], [6.145, -0.004, 12.908], [7.506, 3.908, 5.229], [1.627, 8.211, 10.619], [5.838, 0.212, 9.853], [3.308, 9.922, 7.447], [9.764, 2.811, 12.527], [5.055, 7.336, 6.285], [0.71, 9.405, 10.014], [9.077, 7.579, 9.369], [6.516, 5.608, 9.906], [7.308, 2.16, 12.014], [9.648, 8.978, 9.908], [3.114, 4.706, 11.943], [1.452, 8.335, 6.543], [1.031, 9.946, 8.543], [2.642, 7.023, 10.219], [2.742, 1.794, 10.652], [5.306, 8.948, 6.061], [2.174, 5.693, 10.996], [6.504, 6.817, 12.128], [5.923, 6.235, 5.419], [10.247, 4.506, 8.729], [1.723, 9.815, 7.122], [6.281, 4.722, 5.99], [6.855, 5.044, 7.48], [4.933, 3.802, 6.062], [8.547, 2.899, 7.398], [9.44, 5.187, 6.325], [0.447, 2.175, 7.992], [0.943, 2.064, 6.422], [4.836, 10.209, 7.019], [2.111, 0.898, 11.858], [8.532, 3.096, 11.532], [2.319, 4.719, 19.284], [0.593, 8.934, 19.443], [0.568, 6.172, 24.737], [0.563, 8.613, 24.799], [9.317, 2.225, 24.376], [2.313, 6.221, 22.778], [4.063, 6.17, 24.736], [2.314, 0.973, 22.794], [2.314, 7.467, 24.368], [4.263, 3.898, 19.347], [9.287, 4.829, 15.731], [9.314, 8.946, 22.985], [5.689, -0.144, 19.098], [5.816, 2.225, 24.376], [4.075, 10.252, 21.141], [5.66, 1.089, 20.592], [5.146, 5.044, 16.076], [2.272, 6.283, 20.66], [5.811, 6.225, 22.778], [0.776, 2.212, 20.485], [0.567, 4.808, 23.26], [2.314, 3.691, 22.979], [7.565, 8.613, 24.8], [0.565, 3.37, 24.795], [9.325, 7.866, 19.047], [9.314, 7.469, 24.369], [2.929, 4.901, 16.005], [4.035, 7.574, 20.8], [7.593, 5.103, 21.004], [7.572, 7.706, 20.864], [0.532, 2.925, 17.539], [9.334, 6.48, 20.659], [4.065, 10.06, 23.276], [0.554, 10.251, 21.162], [9.317, 6.221, 22.782], [0.446, 3.776, 19.219], [7.566, 10.061, 23.279], [5.816, 3.696, 22.981], [7.566, 0.928, 24.753], [2.315, 2.223, 24.377], [0.565, 10.06, 23.277], [9.318, 3.691, 22.977], [7.568, 4.807, 23.258], [0.568, 0.926, 24.753], [4.063, 8.612, 24.797], [9.453, 1.126, 20.67], [4.066, 0.926, 24.752], [7.785, 5.575, 17.215], [4.116, 5.052, 21.125], [9.468, 5.189, 19.081], [3.828, 2.204, 20.346], [5.816, 8.95, 22.989], [7.568, 3.37, 24.791], [5.815, 0.977, 22.794], [5.814, 7.468, 24.368], [2.226, 7.628, 19.156], [7.499, 9.084, 19.296], [9.444, -0.103, 19.128], [4.064, 4.807, 23.26], [2.314, 8.946, 22.986], [8.07, 3.427, 17.052], [9.316, 0.972, 22.796], [0.548, 7.569, 20.961], [7.563, 6.173, 24.731], [2.316, 10.23, 19.215], [2.323, 0.958, 20.729], [0.525, 5.057, 21.16], [7.552, 0.109, 20.983], [4.064, 3.368, 24.793], [7.563, 4.207, 19.028], [3.975, 8.886, 19.218], [5.821, 6.557, 20.648], [3.143, 8.722, 17.109], [9.551, 7.306, 16.474], [4.178, 7.136, 15.279], [6.169, 2.776, 19.624], [1.714, 7.737, 15.718], [7.022, 8.757, 16.163], [8.901, 2.702, 19.63], [5.823, 7.898, 19.04], [8.392, 4.619, 16.59], [5.779, 8.805, 16.208], [7.744, 9.261, 17.234], [9.899, 1.591, 14.88], [1.101, 3.524, 15.031], [1.93, 8.48, 16.715], [0.872, 8.984, 17.322], [7.732, 8.269, 15.244], [5.758, 5.254, 19.097], [4.07, 4.525, 16.443], [9.259, 1.276, 17.033], [4.101, 3.567, 17.382]]}, "run_times": ["melt and quench of 2 cells with the learned potential PET-MAD, 64 runs (164 atoms): 3,120 to 6,365 s each on 4 vCPUs (AMD EPYC, Intel Xeon).", "r²SCAN relaxation, 126 runs (164 atoms): 110 to 1,113 s each on 16 vCPUs (AMD EPYC, Intel Xeon).", "HSE06 single point, 4 runs (164 atoms): 417 to 576 s each on 16 vCPUs (AMD EPYC)."]}